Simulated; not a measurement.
{"step": "SiF3CH3* → SiF2CH3* + F*", "face": "CsCl-type RuSi(110)", "about": "Part of a network of reactions for the thermal atomic layer deposition of RuSi on itself. The slab was cut from the crystal at rev-vdW-DF2's lattice (a = 2.931 Å), and is 6.3 Å thick, with its lowest 50% of atoms held and Ru and Si outermost. In rev-vdW-DF2 it had the lowest surface energy of 8 endings of 5 low-index faces that aren't polar, each in its smallest cell, at chemical potentials midway between those of the film's equilibria with its two neighbouring solids. In rev-vdW-DF2's tests of this slab with Cl, CO and an adatom, a finer k-mesh than the energies' moved an energy of adsorption by up to 0.03 eV (1.5%), a wider cell (where the site was the same) by 0.02 eV (1.1%), and more held layers by 0.04 eV (2.2%), where the percentages are of those energies' mean size. The film is taken to be this form of the crystal, though it may grow in another, or be amorphous.", "method": "Plane-wave PAW DFT in our DFT code. rev-vdW-DF2 made the structures and vibrations, from starts that learned potentials proposed, and r²SCAN+rVV10, optB88-vdW and RPBE are single points on those structures. optB88-vdW is close kin to rev-vdW-DF2, so their agreement shows little, and RPBE has no dispersion, so it binds large fragments too weakly. A star marks what is adsorbed. Each fragment is alone in its cell on a clean face, where a film that grows is crowded and rough. Energies are electronic, with no zero-point energy unless they say so. The slab is Ru32Si32, with its lowest 32 atoms held, in a cell of 0.97 nm² by 25 Å, with a dipole correction. Its k-mesh is 2×2 shifted for structures and 3×3 for energies, which are extrapolated from a Gaussian smearing of 0.2 eV. Each energy had a search for lower electronic states. rev-vdW-DF2's also tested for a magnet, and the other methods have spin only where it found one. Wavenumbers are with the slab held still, so by the reduced mass the stretch of a bond to one of its atoms is too low, by up to about half where that atom is much the lighter. Reactants and products are each at their lowest found, and apart, from runs that aren't among those timed here. For a metal complex that any cycle doses, a whole silane, H2, O2, O3 and N2O, that is only among the forms in which it lands from the gas. Free molecules and solids were relaxed in rev-vdW-DF2 too, in cells and meshes of their own, and each method has one cutoff for them and the slab. Atoms count as bonded within 1.22 times the sum of their covalent radii plus 0.1 Å, and hollows of different stacking aren't told apart.", "search": "The learned potential PET-MAD began 18 scans and 40 guesses with the bonds half made, and refined the lowest, which it also tried at 24 other places. Another learned potential climbed from 32 copies of the lowest tops. DFT tried 4 of the lowest paths, and a lower one may exist. Moves between sites and conformers are taken to be faster than the step. One calculator jumped between all these structures, which is the likely cause of any warning on its trajectory's energy.", "known_errors": ["Against 15 barriers of small molecules on Ru, Rh, Ir and NiAl, derived from measurements (three are those of functionals that match molecular beams, one of them RPBE), the mean absolute error was 0.41 eV (46% of the mean size) in rev-vdW-DF2, 0.50 (55%) in r²SCAN+rVV10, 0.35 (39%) in optB88-vdW and 0.16 (18%) in RPBE. On average rev-vdW-DF2 put the 7 from the gas 0.56 eV (77%) too low, the 5 splittings on the surface 0.29 eV (31%) too low and the 3 recombinations 0.28 eV (22%) too high. In rev-vdW-DF2, 29 differences between them of over 0.2 eV (0.87 on average) were 58% off, and 86% had the right sign. So rev-vdW-DF2 missed our pass mark (0.2 eV and 25%, with differences under 50% off and 85% right in sign). RPBE met it. Trends between faces are barely tested. No measured case had a halogen, a precursor or a large ligand, or was on Mo or a silicide.", "A random 162 steps were searched again on PET-MAD alone, about three times as hard and from another seed. In rev-vdW-DF2 its top was over 0.1 eV lower (about 14% of a typical barrier) in 24, and that much higher in 11. Only 10 of the lower ones were converged saddles that lead to the products, and those were at most 0.5 eV lower.", "As a test of the program alone, VASP made r²SCAN+rVV10 single points on the same structures for 1099 steps of smaller fragments without spin. Its barriers differed from our DFT code's by a mean 0.004 eV (0.6% of their mean size), and by at most 0.03."], "outcome": "The top is a saddle that was converged on DFT's forces, with a negative curvature along its mode. DFT relaxations from its two sides gave the structures before and after it. Those could stop at 0.05 eV/Å, so either may be a shelf and no true minimum.", "top_above_the_reactants_eV": {"rev-vdW-DF2": 1.12, "r²SCAN+rVV10": 1.18, "optB88-vdW": 1.14, "RPBE": 1.56, "range": "0.44 eV, 35% of their mean size (0.06 eV without RPBE)"}, "top_above_the_free_molecule_eV": {"rev-vdW-DF2": 0.84, "r²SCAN+rVV10": 0.83, "optB88-vdW": 0.78, "RPBE": 1.69, "range": "0.91 eV, 88% of their mean size (0.06 eV without RPBE)", "signs": "agree"}, "reaction_energy_eV": {"rev-vdW-DF2": -0.01, "r²SCAN+rVV10": 0.05, "optB88-vdW": -0.08, "RPBE": 0.24, "range": "0.32 eV, of values near zero (0.13 eV without RPBE)", "signs": "differ"}, "rates": {"about": "By transition-state theory, at kT/h over the highest in free energy of the top and the two sides, with no tunnelling, diffusion or count of equivalent paths. Where two fragments meet, a constant is per site, and is to be multiplied by both coverages. The adsorbate's atoms vibrate harmonically on a rigid slab, with imaginary modes and those under 50 cm⁻¹ raised to that, which understates the entropy of what is loosely bound.", "°C": [200, 300, 400], "forward": {"rev-vdW-DF2_zero_point_change_to_the_top_eV": -0.05, "rev-vdW-DF2_prefactor_over_the_top_at_300_°C_per_s": "6.3e+11", "log10_rate_constant_per_s": {"rev-vdW-DF2": [0.4, 2.4, 3.8], "r²SCAN+rVV10": [-0.3, 1.8, 3.3], "optB88-vdW": [0.1, 2.1, 3.6], "RPBE": [-4.3, -1.5, 0.5], "range": [4.7, 3.9, 3.3], "range_without_RPBE": [0.7, 0.6, 0.5]}}, "backward": {"rev-vdW-DF2_zero_point_change_to_the_top_eV": -0.02, "rev-vdW-DF2_prefactor_over_the_top_at_300_°C_per_s": "4.0e+12", "log10_rate_constant_per_s": {"rev-vdW-DF2": [0.8, 2.9, 4.3], "r²SCAN+rVV10": [0.7, 2.8, 4.3], "optB88-vdW": [-0.3, 2.0, 3.6], "RPBE": [-1.3, 1.2, 2.9], "range": [2.1, 1.7, 1.4], "range_without_RPBE": [1.1, 0.9, 0.7]}}, "from_the_gas": {"about": "Of an ideal gas that is trapped at every collision, and then either leaves or takes this step, on 15 sites a nm².", "collisions_per_site_and_s_at_10_Pa": [8100.0, 7300.0, 6800.0], "log10_chance_per_collision": {"rev-vdW-DF2": [-12.6, -10.9, -9.7], "r²SCAN+rVV10": [-12.5, -10.8, -9.6], "optB88-vdW": [-11.9, -10.3, -9.2], "RPBE": [-21.7, -18.4, -16.1], "range": [9.8, 8.1, 6.9], "range_without_RPBE": [0.7, 0.6, 0.5]}}}, "in_rev-vdW-DF2": {"apart": {"SiF3CH3*": "no bond to the slab", "SiF2CH3*": "Si to 1 Ru", "F*": "F to 1 Si"}, "along_the_path": {"before": {"eV_against_the_top_on_the_structures_mesh": -1.12, "parting_Si5–F6_Å": 1.6, "bonded": "no bond to the slab"}, "top": {"eV_against_the_top_on_the_structures_mesh": 0.0, "parting_Si5–F6_Å": 2.03, "bonded": "Si to 1 Ru; F to 1 Ru"}, "after": {"eV_against_the_top_on_the_structures_mesh": -0.21, "parting_Si5–F6_Å": 3.34, "bonded": "Si to 1 Ru; F to 1 Ru"}}, "at_the_top": {"bonds_to_the_slab_Å": {"Si5–Ru(s)": [2.56], "F6–Ru(s)": [2.1]}, "own_bonds_Å": {"C1–H2": 1.1, "C1–H3": 1.1, "C1–H4": 1.1, "C1–Si5": 1.87, "Si5–F6": 2.03, "Si5–F7": 1.67, "Si5–F8": 1.62}, "bader_charge_e": -0.51, "bader_charges_e": {"C1": -0.69, "H2": 0.03, "H3": 0.02, "H4": 0.02, "Si5": 2.58, "F6": -0.74, "F7": -0.87, "F8": -0.85}, "work_function_eV": {"clean": 5.14, "with_it": 5.78}, "d_band_centre_of_the_bonded_atoms_when_clean_eV": -1.33, "largest_move_of_a_slab_atom_Å": 0.08, "wavenumbers_cm-1": "77i 29 57 60 77 98 136 170 264 285 315 361 416 650 676 741 815 826 1227 1395 1404 2946 3019 3054", "structure_Å": "C1 0.00 0.00 3.50; H2 -0.34 0.13 4.54; H3 1.05 0.32 3.45; H4 -0.08 -1.06 3.24; Si5 -1.05 1.12 2.42; F6 -2.14 -0.54 1.99; F7 -0.22 2.54 2.69; F8 -2.45 1.62 3.06; Ru(s) -0.72 1.45 -0.09; Ru(s) -2.38 -0.89 -0.07"}}, "notes": ["SiF3CH3* is taken as it lands from the gas, with no full bond from its Si to the slab. A form with one may be much lower, and may be the one in which it lands on another face.", "In RPBE the reactant lies above the free molecule at this structure, so that method's rates here mean little."], "run_times": ["a search for a fragment's poses with the learned potential PET-MAD (72 atoms): 449 s on 16 vCPUs (Intel Xeon).", "a search for a step's saddles with the learned potential PET-MAD (72 atoms): 1,639 s on 16 vCPUs (AMD EPYC).", "rev-vdW-DF2 search for a saddle and its ends in our DFT code, with the learned potential PET-MAD choosing the steps, 2 runs (72 atoms): 791 to 1,292 s each on 16 vCPUs (AMD EPYC, Intel Xeon).", "rev-vdW-DF2 relaxation of a slab in our DFT code (64 atoms): 22 s on 16 vCPUs (AMD EPYC).", "rev-vdW-DF2 single point on a slab in our DFT code, with a search for lower electronic states, 3 runs (64 to 72 atoms): 13 to 628 s each on 16 vCPUs (AMD EPYC, Intel Xeon).", "r²SCAN+rVV10 single point on a slab in our DFT code, with a search for lower electronic states, 2 runs (64 to 72 atoms): 79 to 147 s each on 16 vCPUs (AMD EPYC).", "optB88-vdW single point on a slab in our DFT code, with a search for lower electronic states, 2 runs (64 to 72 atoms): 22 to 49 s each on 16 vCPUs (AMD EPYC, Intel Xeon).", "RPBE single point on a slab in our DFT code, with a search for lower electronic states, 2 runs (64 to 72 atoms): 19 to 37 s each on 16 vCPUs (AMD EPYC).", "searches for saddles and their ends with a learned potential, and not DFT (72 atoms): 35 s on one shared H100.", "rev-vdW-DF2 force constants of an adsorbate by finite differences in our DFT code, 2 runs (72 atoms): 527 to 865 s each on 16 vCPUs (Intel Xeon)."]}